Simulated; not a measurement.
{"formula": "Ba5LaIn6", "space_group": "Immm", "property": "electric field gradients and quadrupole couplings", "method": {"name": "r²SCAN", "program": "dft", "known_error": "In our tests on 74 crystals, 83 quadrupole couplings of various elements lay typically 10% from the measured ones, and within 25% four times in five, though small ones can be far off."}, "notes": ["The gradients are for atoms at rest. Vzz is the tensor's principal value of largest size. A coupling is the size of eQVzz/h, for the isotope's tabulated quadrupole moment Q (Stone, IAEA, INDC(NDS)-0833, 2021). A site's number counts its element's sites in the structure's order.", "Spin–orbit coupling is left out, which can move the gradients at and beside In. In our tests it moved some heavy elements' by next to nothing, and Bi's in Bi₂Se₃ by over half."], "caution": "Some of these results are doubtful; see the notes after them.", "structure": {"cell": {"a": 6.038, "b": 8.145, "c": 18.151}, "sites": [["Ba", "2a", 0, 0, 0], ["Ba", "4i", 0, 0, 0.3119], ["Ba", "4j", 0.5, 0, 0.1555], ["La", "2d", 0.5, 0, 0.5], ["In", "4h", 0, 0.2004, 0.5], ["In", "8l", 0, 0.2891, 0.1565]], "relaxed_in": "r²SCAN", "starting_structure": "a calculated one from the Alexandria database"}, "values": {"sites": {"Ba1": {"Vzz_1e21_V_per_m2": -5.84, "asymmetry": 0.42, "isotope": "137Ba", "quadrupole_coupling_size_MHz": 33.3, "highest_NQR_line_MHz": 17.1}, "Ba2": {"Vzz_1e21_V_per_m2": 4.19, "asymmetry": 0.28, "isotope": "137Ba", "quadrupole_coupling_size_MHz": 23.9, "highest_NQR_line_MHz": 12.1}, "Ba3": {"Vzz_1e21_V_per_m2": 1.58, "asymmetry": 0.28, "isotope": "137Ba", "quadrupole_coupling_size_MHz": 9.02, "highest_NQR_line_MHz": 4.57}, "La": {"Vzz_1e21_V_per_m2": 9.04, "asymmetry": 0.8, "isotope": "139La", "quadrupole_coupling_size_MHz": 45.0, "highest_NQR_line_MHz": 8.99}, "In1": {"Vzz_1e21_V_per_m2": 6.41, "asymmetry": 0.33, "Vzz_axis": "along c", "isotope": "115In", "quadrupole_coupling_size_MHz": 120, "highest_NQR_line_MHz": 19.8}, "In2": {"Vzz_1e21_V_per_m2": -4.27, "asymmetry": 0.79, "Vzz_axis": "along its bonds to Ba and La", "isotope": "115In", "quadrupole_coupling_size_MHz": 79.6, "highest_NQR_line_MHz": 12.6}}}, "ground_state": {"method": "r²SCAN", "program": "dft", "energy_above_hull_meV_per_atom": 43, "magnetic_order": "none"}, "notes_on_the_results": {"notes": ["By Löwdin's projections, In1's p orbital along the axis of Vzz holds 0.62 electrons, and the two across it 0.71 each on average; In2's p orbital along the axis of Vzz holds 0.73 electrons, and the two across it 0.68 each on average. These counts move charge from anions to cations, so they compare only between sites with like neighbours, and to about 0.03 electron. In our tests an imbalance of under 0.2 electron followed the gradient poorly.", "At Ba1, Ba2, Ba3 and La, a coarser mesh of k-points may change the gradient by up to a quarter, or by 0.04 × 10²¹ V/m² where it is small."]}, "run_times": {"this_property": ["r²SCAN single point with electric field gradients, 2 runs (12 atoms): 14 s (192 k-points) and 25 s (480 k-points) on 16 vCPUs (AMD EPYC).", "r²SCAN single point (12 atoms, 192 k-points): 19 s on 16 vCPUs (AMD EPYC).", "Together these used 15 vCPU-minutes."]}}